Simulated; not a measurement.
{"formula": "C6H12Cl4N2O2Sn", "space_group": "P-1", "property": "orbital make-up of the electronic states", "method": {"name": "r²SCAN+rVV10, with Löwdin's projections of the states", "program": "our DFT code", "known_error": "In our tests on 61 crystals, our DFT code and VASP agreed within 0.05 eV on a centre and 1 point on a share nine times in ten, but another choice of orbitals often changes a share by 10 to 60% of itself, and typically moves a centre by 0.1 eV, or by 0.3 for an early metal's d and 0.7 for a metal's p."}, "notes": ["Our DFT code projects the states on free atoms' orbitals, made orthogonal by Löwdin's method, and our own script averages over energy, so counts and shares are approximate.", "A shell's centre is the mean energy of the middle 80% of its filled states, over all its element's atoms, and its marks are the means around their 10% and 90% points. Its count includes its share of the bonds, so a formally empty shell has one too.", "What a shell has below the lowest energy that is counted, as in the 2s bands of N, O and F, is left out, so its count can be short.", "Energies are from the valence-band top, and states are counted down to −12 eV, or −17 for Sn 5s. A shell may have gaps between its marks, so its centre is a mean and needn't be a level. Weight in a distant band can pull a mark far out, and the centre too.", "The shares of the highest filled and the lowest empty state are means over any states that are degenerate with them. Those within 0.3 eV can differ, since a flatter band nearby can outweigh that state.", "The rest of the states lies in shells that aren't named, such as most elements' outer s, or in no orbital, as between the atoms.", "These states are calculated without spin–orbit coupling, which would split Sn 5p.", "The remaining notes are on the crystal's structure and ground state.", "In a crystal of molecules, the gap in r²SCAN+rVV10 was typically 35 to 45% narrower than by G₀W₀ in our tests."], "structure": {"cell": {"a": 7.247, "b": 9.042, "c": 10.298, "alpha": 91.74, "beta": 104.95, "gamma": 97.28}, "sites": [["N", "2i", 0.0429, 0.3521, 0.2512], ["N", "2i", 0.3237, 0.0259, 0.6103], ["H", "2i", 0.0125, 0.2397, 0.2522], ["H", "2i", 0.0596, 0.5901, 0.8024], ["H", "2i", 0.2101, 0.0115, 0.6515], ["H", "2i", 0.2482, 0.8801, 0.0369], ["H", "2i", 0.2772, 0.687, 0.0312], ["H", "2i", 0.3069, 0.2099, 0.3714], ["H", "2i", 0.315, 0.9757, 0.5188], ["H", "2i", 0.3331, 0.6968, 0.5849], ["H", "2i", 0.397, 0.3659, 0.4877], ["H", "2i", 0.3954, 0.5332, 0.6671], ["H", "2i", 0.4052, 0.104, 0.8629], ["H", "2i", 0.4315, 0.2779, 0.7965], ["Sn", "2i", 0.1104, 0.7475, 0.2262], ["C", "2i", 0.2195, 0.4191, 0.3042], ["C", "2i", 0.2969, 0.7878, 0.0963], ["C", "2i", 0.3665, 0.328, 0.3811], ["C", "2i", 0.4445, 0.6503, 0.6575], ["C", "2i", 0.5017, 0.8243, 0.1845], ["C", "2i", 0.4862, 0.1046, 0.6789], ["O", "2i", 0.2706, 0.5568, 0.2977], ["O", "2i", 0.3705, 0.8752, 0.3711], ["Cl", "2i", 0.0109, 0.2879, 0.5792], ["Cl", "2i", 0.0192, 0.0081, 0.8022], ["Cl", "2i", 0.1754, 0.3987, 0.9217], ["Cl", "2i", 0.4678, 0.745, 0.8186]], "relaxed_in": "r²SCAN+rVV10", "starting_structure": "a measured one from the Crystallography Open Database"}, "values": {"filled_shells": {"N 2p": {"electrons_per_atom": 4.1, "centre_eV": -5.32, "lower_mark_eV": -9.3, "upper_mark_eV": -0.9}, "H 1s": {"electrons_per_atom": 0.6, "centre_eV": -5.5, "lower_mark_eV": -9.7, "upper_mark_eV": -2.1}, "Sn 5s": {"electrons_per_atom": 1.1, "centre_eV": -6.84, "lower_mark_eV": -13.7, "upper_mark_eV": -2.3}, "Sn 5p": {"electrons_per_atom": 1.2, "centre_eV": -3.39, "lower_mark_eV": -7.9, "upper_mark_eV": -1.1}, "C 2p": {"electrons_per_atom": 2.7, "centre_eV": -4.56, "lower_mark_eV": -8.1, "upper_mark_eV": -1.5}, "O 2p": {"electrons_per_atom": 4.7, "centre_eV": -3.49, "lower_mark_eV": -7.7, "upper_mark_eV": -0.9}, "Cl 3p": {"electrons_per_atom": 5.4, "centre_eV": -1.35, "lower_mark_eV": -3.7, "upper_mark_eV": -0.5}}, "shares_within_0.3_eV_of_the_valence_band_top_percent": {"Cl 3p": 37, "C 2p": 35, "O 2p": 11, "H 1s": 4, "Sn 5p": 4, "Sn 5s": 3, "N 2p": 2, "the rest": 3}, "shares_within_0.3_eV_of_the_conduction_band_bottom_percent": {"Sn 5s": 37, "Cl 3p": 26, "C 2p": 14, "Sn 5p": 5, "O 2p": 3, "H 1s": 2, "N 2p": 1, "the rest": 11}, "shares_of_the_highest_filled_state_percent": {"Cl 3p": 37, "C 2p": 36, "O 2p": 10, "Sn 5p": 4, "H 1s": 4, "Sn 5s": 3, "N 2p": 2, "the rest": 3}, "shares_of_the_lowest_empty_state_percent": {"Sn 5s": 35, "Cl 3p": 23, "C 2p": 13, "H 1s": 5, "Sn 5p": 5, "O 2p": 3, "N 2p": 1, "the rest": 14}}, "ground_state": {"method": "r²SCAN+rVV10", "program": "our DFT code", "energy_above_hull_meV_per_atom": 160, "magnetic_order": "none"}, "run_times": {"this_property": ["Our DFT code, r²SCAN+rVV10 single point with density of states (54 atoms, 36 k-points, 336-point k-mesh for the density of states): 1.9 min on 16 vCPUs (AMD EPYC)."]}}